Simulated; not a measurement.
{"formula": "RbPtGe2", "space_group": "Cmcm", "property": "orbital make-up of the electronic states", "method": {"name": "r²SCAN, with Löwdin's projections of the states", "program": "our DFT code", "known_error": "In our tests on 61 crystals, our DFT code and VASP agreed within 0.05 eV on a centre and 1 point on a share nine times in ten, but another choice of orbitals often changes a share by 10 to 60% of itself, and typically moves a centre by 0.1 eV, or by 0.3 for an early metal's d and 0.7 for a metal's p."}, "notes": ["Our DFT code projects the states on free atoms' orbitals, made orthogonal by Löwdin's method, and our own script averages over energy, so counts and shares are approximate.", "A shell's centre is the mean energy of the middle 80% of its filled states, over all its element's atoms, and its marks are the means around their 10% and 90% points. Its count includes its share of the bonds, so a formally empty shell has one too.", "Energies are from the Fermi level, and states are counted down to −12 eV, or −17 for Rb 4p, Ge 4s and Ge 4p. A shell may have gaps between its marks, so its centre is a mean and needn't be a level. Weight in a distant band can pull a mark far out, and the centre too.", "Densities of states are of both spins, and are converged to about 5%, except beside narrow peaks and in dips. Those at the Fermi level are averaged over about 0.1 eV, so beside a steep edge they take in its tail.", "The empty d shell of Rb isn't projected on, though those of Ca, Sr and Ba are. So the other atoms' figures take in part of that weight, and can read up to about a fifth higher than they would beside one of those three.", "The rest of the states lies in shells that aren't named, such as most elements' outer s, or in no orbital, as between the atoms. Most metals' empty p shells aren't projected on, so their neighbours' counts and shares take in part of that weight.", "These states are calculated without spin–orbit coupling, which would split Pt 5d and Rb 4p."], "structure": {"cell": {"a": 4.091, "b": 13.368, "c": 7.28}, "sites": [["Rb", "4c", 0, 0.0417, 0.25], ["Pt", "4c", 0, 0.7749, 0.25], ["Ge", "8f", 0, 0.3204, 0.0529]], "relaxed_in": "r²SCAN", "starting_structure": "a calculated one from the Alexandria database"}, "values": {"filled_shells": {"Rb 4p": {"electrons_per_atom": 6.0, "centre_eV": -12.13, "lower_mark_eV": -12.4, "upper_mark_eV": -11.8}, "Pt 5d": {"electrons_per_atom": 9.0, "centre_eV": -3.68, "lower_mark_eV": -5.9, "upper_mark_eV": -1.8}, "Ge 4s": {"electrons_per_atom": 1.6, "centre_eV": -8.07, "lower_mark_eV": -11.0, "upper_mark_eV": -2.1}, "Ge 4p": {"electrons_per_atom": 2.7, "centre_eV": -3.03, "lower_mark_eV": -7.6, "upper_mark_eV": -0.5}}, "states_at_the_fermi_level_per_eV_per_atom": 0.37, "mean_states_per_eV_per_atom_in_ranges_from_the_fermi_level": {"−1.5 to 0 eV": 0.46, "−0.3 to 0 eV": 0.42, "0 to 0.3 eV": 0.34, "0 to 1.5 eV": 0.29}, "shares_at_the_fermi_level_percent": {"Ge 4p": 68, "Pt 5d": 18, "Ge 4s": 6, "the rest": 9}, "states_at_the_fermi_level_per_eV_per_atom_of_its_element": {"Pt 5d": 0.26, "Ge 4s": 0.044, "Ge 4p": 0.51}}, "ground_state": {"method": "r²SCAN", "program": "our DFT code", "energy_above_hull_meV_per_atom": 16, "magnetic_order": "none"}, "notes_on_the_results": {"notes": ["Within 1.5 eV of the Fermi level the density of states, per eV and atom and averaged over about 0.1 eV, is highest (0.54) at −0.60 eV. Within 1.5 eV of the Fermi level it is lowest (0.22) at +1.05 eV."]}, "run_times": {"this_property": ["Our DFT code, r²SCAN single point with density of states (8 atoms, 405 k-points, 2,601-point k-mesh for the density of states): 35 s on 16 vCPUs (Intel Xeon)."]}}